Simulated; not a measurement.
{"subject": "Diffusion of one Mg adatom on Cu(111)", "series": ["Adatoms on Cu(111), in which the adatom changes", "Mg adatoms on metals' close-packed faces, in which the substrate's metal changes"], "substrate": "The cell has Cu₆₄ and one adatom, in 10.07 × 10.07 Å at 60°, and is 21.7 Å high. It was cut from the fcc crystal (a = 3.561 Å in r²SCAN+rVV10), with close-packed rows along x, and its lowest 32 atoms are held. The clean slab was relaxed in each semilocal method, also from one random shake, which found nothing lower by over 0.02 eV. No other reconstruction was tried, whatever the real face does.", "method": {"r²SCAN+rVV10": "Plane-wave PAW in the DFT code, with a cutoff of 450 eV (the middle of a smooth one), 3 × 3 k-points centred on Γ, Gaussian smearing of 0.15 eV extrapolated to zero, and a dipole correction. Sites and saddles were run without spin, unless a test of each found a lower magnetic state. Each site and saddle is converged to 0.03 eV/Å on DFT's own forces, and each saddle's DFT curvature along its path is negative or nearly zero, unless a doubt says otherwise. Forces had an SCF tolerance of 1e-6 eV an atom, which is looser than the default. Each energy had the default, and the program's search for lower electronic states.", "PBEsol": "Converged in the same way at its own lattice constant (+0.1%), with a cutoff of 420 eV. Its points began at r²SCAN+rVV10's, and it had no search of its own for other sites or paths.", "RPBE": "Converged in the same way at its own lattice constant (+3.2%), with a cutoff of 420 eV. Its points began at r²SCAN+rVV10's, and it had no search of its own for other sites or paths.", "search": "The learned potential PET-MAD-S v1.6.0 and then PET-OMAD-S v1.0.0, corrected to this case's 10 r²SCAN+rVV10 points, proposed the structures. From 6 unlike places it found 2 sites and traced 1 path between sites, and 4 exchanges with one surface atom, of which DFT followed the lowest if it came within about 0.6 eV of the hops. Every energy here is DFT's, but which sites a saddle joins, and the stability of each point in other directions, rest on that corrected potential. An exchange that DFT didn't follow can still end far below the adatom's lowest site.", "left_out": "The energies have no zero-point or thermal part, and no spin–orbit coupling. The cell is neutral, and the surface has no defects but those named."}, "known_errors": ["Against 87 measured barriers on flat faces, mostly of metals, r²SCAN+rVV10's median error is 26% (0.08 eV), more often too high than too low, which misses our mark of 20%. Between cases that share an adatom or a substrate and differ by over 0.1 eV, it has the right order in 169 of 186 pairs, with a mean error of 47% of the mean difference. The measurements have errors too, and those of different laboratories sometimes differ severalfold. On the 67 that all three have, the median errors are 25% in r²SCAN+rVV10, 26% in PBEsol and 19% in RPBE.", "Against 26 measured adsorption energies of metal atoms, nearly all on metals, r²SCAN+rVV10's median error is 26% (0.53 eV; always guessing the measured median gives 15%), and it binds too strongly in 21. That misses our mark of 10%.", "A harder search from other starts, begun on another potential, was made for 24 random cases of this sort. It changed none of 31 barriers by over 0.03 eV, and 2 more had a value in only one of the searches. Rearranged structures are only met by chance, and it met one over 0.1 eV below the usual search's lowest in 1 of those cases. In one its lowest site was 1.6 eV (20%) higher.", "In 15 random cases on flat metals, two more layers with a finer k-mesh and more vacuum changed barriers by a mean of 0.01 eV (2% of their mean size) and at most 0.03 eV, and adsorption energies by a mean of 0.04 eV (1% or less of their mean size) and at most 0.14 eV. In 1 case the larger cell gave no barrier. In one more the two cells' lowest sites were unlike structures, 2.8 eV apart.", "In 11 random cases on flat metals, a wider cell changed barriers by a mean of 0.01 eV (3% of their mean size) and at most 0.07 eV, and adsorption energies by a mean of 0.04 eV (1% of their mean size) and at most 0.11 eV. In one more the two cells' lowest sites were unlike structures, 1.1 eV apart."], "meanings": "An adsorption energy is from the clean slab and the free atom, and is negative where the atom binds. A barrier for hopping is the highest saddle on the lowest route that was found from the adatom's lowest site to a copy of it, less that site's energy. A structure counts as rearranged, and not as a site, if an atom of the slab has left its place, or if the adatom lies over 2 Å below where it would touch the slab from above (by covalent radii).", "energies_eV": {"barrier for hopping, in the easiest direction": {"r²SCAN+rVV10": 0.023, "PBEsol": 0.023, "RPBE": 0.021}, "adsorption energy": {"r²SCAN+rVV10": -2.058, "PBEsol": -1.951, "RPBE": -1.348}}, "agreement_between_methods": ["The barrier for hopping spans 0.002 eV among these 3 methods, or 9% of their mean size.", "The adsorption energy spans 0.710 eV among these 3 methods, or 40% of their mean size.", "They agree on the sign of each energy that more than one of them gives."], "rates_per_second": {"about": "At 25, 100, 250 and 400 °C, for crossing one copy of that saddle from the site that its barrier counts from, by transition-state theory with no tunnelling or recrossing. Every method takes r²SCAN+rVV10's prefactors, which treat the adatom alone, on a held slab, as a quantum harmonic oscillator. The prefactors haven't been checked against measurements, and an error of 0.1 eV in a barrier changes a rate 49-fold at 25 °C and 5.6-fold at 400 °C.", "hopping, in the easiest direction": {"prefactor": "2.0e12, 2.0e12, 2.0e12, 2.0e12 (from vibrations of 2.7, 2.7 and 7.4 THz at the site, and 3.6 and 7.5 THz across the saddle)", "note": "The barrier is under 3 kT from 25 °C in r²SCAN+rVV10, PBEsol and RPBE. The motion is then no longer by separate hops, and the rate is only a scale.", "r²SCAN+rVV10": "8.0e11, 9.6e11, 1.2e12, 1.3e12", "PBEsol": "8.0e11, 9.6e11, 1.2e12, 1.3e12", "RPBE": "8.7e11, 1.0e12, 1.2e12, 1.4e12", "fastest_over_slowest": "1.1, 1.1, 1, 1"}}, "routes_in_r²SCAN+rVV10": {"barrier for hopping, in the easiest direction": "Routes of this height span the whole plane. On the corrected potential one of them has 2 moves, of 1.5 and 1.4 Å, and advances by (-1.3, -2.2) Å."}, "sites_and_saddles_in_r²SCAN+rVV10": {"lowest site": {"place": "an fcc hollow (above no atom of the second layer)", "nearest_neighbours_A": "1 Cu at 2.54, 2 Cu at 2.55", "height_over_the_clean_slab's_outermost_atom_A": 2.04, "most_displaced_atom_of_the_slab": "Cu, by 0.04 Å", "adatom's_Bader_charge_e": 1.09, "adatom's_Hirshfeld_moment_muB": 0.0, "change_in_the_work_function_eV": -1.03, "atoms_around_the_adatom_A": "Mg 0.00 0.00 0.00; Cu 1.28 -0.74 -2.07; Cu 0.00 1.48 -2.07; Cu -1.28 -0.74 -2.07; Cu 2.51 1.45 -2.02; Cu 0.00 -2.90 -2.02; Cu -2.51 1.45 -2.02"}, "saddle of the hop": {"energy_over_the_lowest_site_eV": 0.023, "place": "a bridge", "nearest_neighbours_A": "2 Cu at 2.48, 1 Cu at 2.90, 1 Cu at 2.96", "height_over_the_clean_slab's_outermost_atom_A": 2.04, "most_displaced_atom_of_the_slab": "Cu, by 0.08 Å", "adatom's_Bader_charge_e": 1.09, "adatom's_Hirshfeld_moment_muB": 0.0, "change_in_the_work_function_eV": -1.03, "adatom's_rough_share_of_the_motion_along_the_path": 0.99, "atoms_around_the_adatom_A": "Mg 0.00 0.00 0.00; Cu 0.62 -1.15 -2.10; Cu -0.69 1.11 -2.10; Cu 1.83 1.06 -1.99; Cu -1.90 -1.09 -1.99; Cu 3.11 -1.11 -2.03; Cu 0.59 3.26 -2.03; Cu -0.67 -3.29 -2.03; Cu -3.19 1.07 -2.03; Cu 0.59 0.35 -4.10"}, "other site 1": {"energy_over_the_lowest_site_eV": 0.006, "place": "an hcp hollow (above an atom of the second layer)", "nearest_neighbours_A": "2 Cu at 2.54, 1 Cu at 2.55", "height_over_the_clean_slab's_outermost_atom_A": 2.04, "most_displaced_atom_of_the_slab": "Cu, by 0.04 Å", "adatom's_Bader_charge_e": 1.09, "adatom's_Hirshfeld_moment_muB": 0.0, "change_in_the_work_function_eV": -1.03, "atoms_around_the_adatom_A": "Mg 0.00 0.00 0.00; Cu -1.27 0.74 -2.07; Cu 0.01 -1.47 -2.07; Cu 1.29 0.74 -2.07; Cu -2.50 -1.45 -2.02; Cu 0.01 2.90 -2.02; Cu 2.52 -1.45 -2.02; Cu 0.01 0.00 -4.10"}}, "clean_surface": {"work_function_eV": {"r²SCAN+rVV10": 4.93, "PBEsol": 4.93, "RPBE": 4.6}, "top_layer's_d_band_centre_from_the_Fermi_level_eV": {"r²SCAN+rVV10": {"Cu": -2.63}}}, "free_atom": {"moment_muB": {"r²SCAN+rVV10": 0.0, "PBEsol": 0.0, "RPBE": 0.0}}, "run_times": ["r²SCAN+rVV10 relaxation of a bulk metal in the DFT code (1 atoms): 8 s on 8 vCPUs (AMD EPYC).", "r²SCAN+rVV10 relaxation of a clean slab (64 atoms): 268 s on 16 vCPUs (AMD EPYC).", "search for sites and paths on the learned potential PET-MAD-S v1.6.0 (65 atoms): 282 s on 8 vCPUs (AMD EPYC).", "r²SCAN+rVV10 single points that steer the search in the DFT code, 2 runs (65 atoms): 121 to 199 s each on 16 vCPUs (AMD EPYC, AMD EPYC 9755).", "search for sites and paths on the learned potential PET-OMAD-S v1.0.0, corrected to the DFT points so far, 2 runs (65 atoms): 128 to 241 s each on 8 vCPUs (AMD EPYC).", "r²SCAN+rVV10 points that settle a minimum, and its search for lower states, in the DFT code, 2 runs (65 atoms): 441 to 1,558 s each on 16 vCPUs (Intel Xeon).", "r²SCAN+rVV10 points that settle a saddle, and its search for lower states, in the DFT code (65 atoms): 705 s on 16 vCPUs (Intel Xeon).", "r²SCAN+rVV10 single point of a clean slab, with the search for lower states, in the DFT code (64 atoms): 239 s on 16 vCPUs (AMD EPYC).", "r²SCAN+rVV10 states of a free atom in the DFT code (1 atoms): 36 s on 8 vCPUs (AMD EPYC).", "r²SCAN+rVV10 single points for the adatom's vibrations in the DFT code, 2 runs (65 atoms): 206 to 295 s each on 16 vCPUs (AMD EPYC 9755, Intel Xeon 6975P-C).", "PBEsol relaxation of a bulk metal in the DFT code (1 atoms): 7 s on 8 vCPUs (AMD EPYC).", "PBEsol relaxation of a clean slab, 2 runs (64 atoms): 11 to 136 s each on 16 vCPUs (AMD EPYC).", "PBEsol single point of a clean slab, with the search for lower states, in the DFT code (64 atoms): 141 s on 16 vCPUs (AMD EPYC).", "PBEsol states of a free atom in the DFT code (1 atoms): 6 s on 8 vCPUs (AMD EPYC).", "PBEsol points that settle a minimum, and its search for lower states, in the DFT code, 2 runs (65 atoms): 265 to 365 s each on 16 vCPUs (Intel Xeon).", "PBEsol points that settle a saddle, and its search for lower states, in the DFT code (65 atoms): 341 s on 16 vCPUs (Intel Xeon).", "RPBE relaxation of a bulk metal in the DFT code (1 atoms): 6 s on 8 vCPUs (AMD EPYC).", "RPBE relaxation of a clean slab, 2 runs (64 atoms): 14 to 157 s each on 16 vCPUs (AMD EPYC).", "RPBE single point of a clean slab, with the search for lower states, in the DFT code (64 atoms): 157 s on 16 vCPUs (AMD EPYC).", "RPBE states of a free atom in the DFT code (1 atoms): 7 s on 8 vCPUs (AMD EPYC).", "RPBE points that settle a minimum, and its search for lower states, in the DFT code, 2 runs (65 atoms): 206 to 293 s each on 16 vCPUs (Intel Xeon).", "RPBE points that settle a saddle, and its search for lower states, in the DFT code (65 atoms): 281 s on 16 vCPUs (Intel Xeon)."]}